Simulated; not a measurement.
{"formula": "Y2TiO5", "space_group": "Pnma", "property": "lattice thermal conductivity", "of": {"temperature_K": 300}, "method": {"name": "the phonons' Boltzmann equation with three-phonon, four-phonon and isotope scattering, and wave-like tunnelling between branches, on forces from r²SCAN", "program": "The DFT code, phono3py 4.13 and FourPhonon 1.3, with our own scripts for the force constants", "known_error": "In our test of r²SCAN near 300 K on 44 crystals that are bonded in three dimensions, it lay typically 13% above single crystals' measured values and 50% above polycrystals', and one in ten was off by a factor of 2."}, "notes": ["The crystal is taken as perfectly ordered, and any mixing of its elements on one kind of site, as in a solid solution, would usually lower the conductivity, and greatly if their masses differ widely.", "The conductivity is a mean over directions, for the perfect lattice as it is at 0 K, whether or not that survives to this temperature.", "The force constants were fitted to the forces in 46 randomly displaced supercells, with Born charges found by perturbation theory with r²SCAN.", "The strongest bonds set the cubic forces' share, which says little of a loosely held atom.", "The carriers' medians are weighted by the heat that each mode carries, and that of the free path needn't be the product of the other two. These medians follow whichever modes still carry the heat, so more scattering can raise them.", "Branches are counted from the lowest at each wavevector.", "The phonons' mesh has 165 wavevectors, and a listed mode's share of the heat is that of all its equivalent wavevectors together. The modes nearest Γ also stand for the longer waves that the mesh misses, so their shares, and those of the lowest frequencies, depend on the mesh.", "Tunnelling between branches is in the conductivity, and is left out of the shares of the heat and of the medians. Tunnelling isn't calculated again for any figure in grains, with one isotope or without four-phonon scattering.", "The grains' walls are taken to scatter every phonon.", "Wavevectors q are in the reciprocal axes of the conventional cell.", "The remaining notes are on the crystal's structure and ground state.", "In a wide-gap oxide of Ti, V, Nb, Ta, Mo or W, the gap in r²SCAN is typically 0 to 15% below the measured edge of absorption, by our tests."], "structure": {"cell": {"a": 10.34, "b": 3.687, "c": 11.242}, "sites": [["Y", "4c", 0.1158, 0.25, 0.2232], ["Y", "4c", 0.1363, 0.25, 0.5563], ["Ti", "4c", 0.1735, 0.25, 0.8809], ["O", "4c", 0.0063, 0.25, 0.846], ["O", "4c", 0.2248, 0.25, 0.0429], ["O", "4c", 0.256, 0.25, 0.7299], ["O", "4c", 0.2653, 0.25, 0.3836], ["O", "4c", 0.4944, 0.25, 0.1052]], "relaxed_in": "r²SCAN", "starting_structure": "a calculated one from the Materials Project"}, "values": {"conductivity_W_per_m_K": 7.9, "conductivity_by_axis_W_per_m_K": {"a": 6.3, "b": 11, "c": 6.7}, "isotopically_pure_conductivity_W_per_m_K": 7.9, "conductivity_in_100_nm_grains_W_per_m_K": 4.7, "lattice_thermal_diffusivity_mm2_per_s": 3.3, "isochoric_heat_capacity_MJ_per_m3_K": 2.38, "heat_carriers": {"median_free_path_nm": 59, "median_speed_km_per_s": 3.6, "median_lifetime_ps": 15, "percent_of_heat_capacity_that_carries_half_the_heat": 0.52}, "frequency_below_which_heat_is_carried_cm-1": {"50%": 62, "90%": 177}, "percent_of_heat_by_frequency_cm-1": {"0 to 50": 37, "50 to 100": 37, "100 to 150": 13, "150 to 200": 5, "200 to 250": 3, "250 to 300": 1, "over 300": 5}, "percent_of_heat_by_branch": {"1": 20, "2": 33, "3": 15, "4": 5, "5": 4, "6": 1, "7 to 96": 20}, "modes_that_carry_the_most_heat": [{"branch": 2, "at": "q = (0, 1/11, 0)", "equivalent_wavevectors": 2, "frequency_cm-1": 39, "speed_km_per_s": 4.6, "lifetime_ps": 110, "percent_of_heat": 6.8}, {"branch": 2, "at": "q = (0, 0, 1/3)", "equivalent_wavevectors": 2, "frequency_cm-1": 45, "speed_km_per_s": 4.3, "lifetime_ps": 89, "percent_of_heat": 6.3}, {"branch": 3, "at": "q = (1/5, 0, 0)", "equivalent_wavevectors": 2, "frequency_cm-1": 43, "speed_km_per_s": 6.5, "lifetime_ps": 62, "percent_of_heat": 5.3}, {"branch": 2, "at": "q = (1/5, 0, 1/3)", "equivalent_wavevectors": 4, "frequency_cm-1": 51, "speed_km_per_s": 4.0, "lifetime_ps": 39, "percent_of_heat": 3.7}, {"branch": 2, "at": "q = (1/5, 1/11, 0)", "equivalent_wavevectors": 4, "frequency_cm-1": 45, "speed_km_per_s": 4.2, "lifetime_ps": 43, "percent_of_heat": 3.7}, {"branch": 1, "at": "q = (1/5, 1/11, 0)", "equivalent_wavevectors": 4, "frequency_cm-1": 40, "speed_km_per_s": 3.7, "lifetime_ps": 43, "percent_of_heat": 2.8}, {"branch": 3, "at": "q = (0, 1/11, 0)", "equivalent_wavevectors": 2, "frequency_cm-1": 60, "speed_km_per_s": 6.9, "lifetime_ps": 20, "percent_of_heat": 2.7}, {"branch": 1, "at": "q = (1/5, 0, 1/3)", "equivalent_wavevectors": 4, "frequency_cm-1": 44, "speed_km_per_s": 3.5, "lifetime_ps": 36, "percent_of_heat": 2.5}], "heat_capacity_weighted_anharmonic_linewidth_percent_of_frequency": 2.0, "cubic_forces_at_classical_thermal_displacements_percent_of_harmonic": 14, "four_phonon_percent_of_heat_carrying_phonons_scattering": 3, "tunnelling_percent_of_conductivity": 7}, "ground_state": {"method": "r²SCAN", "program": "dft", "energy_above_hull_meV_per_atom": 0, "magnetic_order": "none"}, "notes_on_the_results": {"notes": ["The conductivity would be 3% higher without four-phonon scattering, and unchanged in the relaxation-time approximation.", "Our own correction for the longest sound waves, which phono3py's mesh samples poorly, gives 18% of the conductivity.", "A separate calculation of its harmonic spectrum, by frozen waves, found no imaginary mode at its own wavevectors."]}, "run_times": {"this_property": ["Drawing of randomly displaced supercells: 2 s on 4 vCPUs (AMD EPYC).", "r²SCAN single point, 50 runs: from 8 s (160 atoms, 1 k-point) to 52 s (160 atoms, 2×2×2 k-mesh) on 16 vCPUs, summing to 18 min.", "r²SCAN DFPT permittivity and Born charges with their ground state (32 atoms, 24 k-points, further k-points of its own for the field's response): 17 s on 16 vCPUs (AMD EPYC).", "phono3py and FourPhonon, phonon Boltzmann transport with three-phonon scattering and randomly sampled four-phonon processes, after a fit of force constants to given forces (32 atoms, 165 three-phonon q-points): 7.4 min on 16 vCPUs (AMD EPYC).", "Together these used 6.9 vCPU-hours."]}}